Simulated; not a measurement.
{"formula": "B4C", "space_group": "R-3m", "property": "point defect", "of": {"defect": "P on C's site", "site": ["C", "3a", 0, 0, 0]}, "method": {"name": "HSE06 supercell at one k-point, with the atoms held where r²SCAN left them after a search in PBEsol, and corrected for its size", "program": "VASP 6.6.1, with our DFT code for the band gap and the permittivities, and pydefect 0.10.1 for the correction", "known_error": "Twenty donors' levels were 0.13 eV from measured ones on average, but the eight deeper than 0.1 eV were 0.3 off and the worst 1.2."}, "notes": ["Only the nearest neighbours are listed, so longer bonds may be left out.", "The remaining notes are on the crystal's structure and ground state.", "A real form can lie above another if it is made at high pressure or temperature. DFT can also misrank two forms, as r²SCAN puts rutile above anatase, and hcp Co above bcc.", "The gap in r²SCAN is typically 20 to 30% too narrow, by our tests."], "caution": "Some of these results are doubtful; see the notes after them.", "structure": {"cell": {"a": 5.632, "c": 12.076}, "sites": [["B", "18h", 0.1079, 0.8921, 0.3861], ["B", "18h", 0.166, 0.834, 0.1404], ["C", "3a", 0, 0, 0], ["C", "6c", 0, 0, 0.1098]], "relaxed_in": "r²SCAN", "starting_structure": "a calculated one from the Alexandria database"}, "values": {"host_band_gap_eV": 2.53, "stable_charges": [1, 0], "transition_levels": [{"charges": "+1/0", "above_valence_band_eV": 1.5, "below_conduction_band_eV": 1.03}]}, "ground_state": {"method": "r²SCAN", "program": "our DFT code", "energy_above_hull_meV_per_atom": 78, "magnetic_order": "none"}, "notes_on_the_results": {"notes": ["Charges from +1 to −1 were calculated, in a supercell of 120 atoms whose images lie 10.3 Å apart. There, at one mean-value k-point, away from Γ, VASP relaxed ten defect structures with PBEsol, and then, with r²SCAN, the best at each charge that the defect held. A relaxation stops, often at its first step in the second functional, once it is predicted to gain under 4 meV more in the first or 8 meV in the second, and that gain is counted. One that runs out of steps may have up to 50 meV left. The size correction (after Kumagai and Oba) uses a static permittivity of 7.9 to 10.4 by axis. Of two sites it is on the one that is lowest at a charge of +1, by 0.84 eV in PBEsol. Its other charges were started only there, and on another site its levels may differ.", "VASP then ran HSE06 on three of the defect's structures and on the perfect cell, with the atoms held. Those are the states that were stable in r²SCAN or might become so, and the hybrid hasn't tested any other charge. The valence-band top is the perfect cell's highest level, moved by r²SCAN's step from its k-point to the true top, and the gap of 2.5 eV is HSE06's by our DFT code.", "A carrier is widely spread in the hybrid. In so small a cell its exchange with itself and the size correction then make its level too deep, so that isn't settled.", "A charge of −1 isn't counted, since its last carriers are probably the band's own, which only so small a cell holds near the defect.", "As the Fermi level rises through the gap, the defect's charge seems to go from +1 to 0, then −1. (+1/0) lies 1.50 eV above the valence-band top and 1.03 eV below the conduction-band bottom. (0/−1) isn't settled, and came out 2.37 eV above the valence-band top and 0.16 eV below the conduction-band bottom.", "Counting from the valence-band top, the study from r²SCAN's energies, in the same gap, has (+1/0) at 1.54 eV.", "At a charge of +1, it has 2 C at 1.69 Å, where C had 2 C at 1.33 Å, and lies 0.8 Å off the site. At a charge of 0, with one unpaired electron and 38% of the atoms' spin on one P, it has 2 C at 1.67 to 1.69 Å, where C had 2 C at 1.33 Å, and lies 0.7 Å off the site. At a charge of −1, it has 2 C at 1.67 to 1.72 Å, where C had 2 C at 1.33 Å, and lies 0.7 Å off the site.", "At a charge of −1 a carrier has a wide orbital, which in so small a cell gains up to 0.15 eV too much by exchange with itself, so it may be bound that much less.", "At a charge of −1 the extra electrons spread widely from each of the search's usual starting structures that settled in PBEsol, whose conduction band lies too low. So two distorted starting structures were relaxed again at a k-point where that band lies 0.10 eV higher. None gave a settled structure with those electrons localised in the gap. A DX centre isn't ruled out.", "HSE06 often makes so wide a gap too narrow, by a few tenths of an eV or, in the widest, by over 2 eV, so levels may lie further from one edge or both than is given, and one just inside the true gap may be missed.", "The remaining notes are on the crystal's structure and ground state.", "The crystal lies 78 meV per atom above another structure of this formula, one from the Materials Project in space group Cm."]}, "run_times": {"this_property": ["Our DFT code, r²SCAN single point (15 atoms, 80 k-points): 3 s on 4 vCPUs (AMD EPYC).", "Our DFT code, HSE06 single point with band energies (15 atoms, 80 k-points, bands at 5 k-points): 31 s on 16 vCPUs (AMD EPYC).", "Our DFT code, r²SCAN single point with band energies (15 atoms, 175 k-points, bands at 4 k-points): 7 s on 4 vCPUs (AMD EPYC).", "Our DFT code, r²SCAN DFPT Γ-point phonons, permittivity and Born charges with their ground state (15 atoms, 175 k-points, further k-points of its own for the field's response): 18 s on 16 vCPUs (AMD EPYC).", "pydefect, finite-size charge corrections, 10 runs: 2 to 3 s each on 4 vCPUs (AMD EPYC), summing to 21 s.", "Its runs, timed or not, include those on the perfect crystal, and the semilocal search for the defect's structures."]}}